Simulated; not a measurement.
{"formula": "CsCo2S2", "space_group": "I4/mmm", "property": "optical response and colour of a metal", "method": {"name": "r²SCAN", "program": "dft", "known_error": "In our tests on 21 metals, its reflectance near 633 nm missed the measured one by 4 percentage points in the median, but by 19 to 28 in copper, TiN and AuAl₂, and in an earlier test by 38 in VN."}, "notes": ["The spectrum is that of independent particles, without local fields or spin–orbit coupling. The free electrons' damping isn't calculated, but taken as 0.1 eV. The transitions between bands are smeared by 0.1 eV, and their lifetimes, which would smooth peaks and dips, are left out.", "A reflectance is a flat surface's at normal incidence, and the colour is that of its mirror reflection in daylight. They and ε are means over polarisations. The film is free-standing and has that mean ε, and the sunlight is AM1.5G. The sphere is far smaller than the wavelength, and a value for a range is a mean over photon energy. The dip is the lowest clear local minimum from 390 to 750 nm, and its place is only rough.", "These are the figures of the magnetic order that is given, and can change much with that order. The plasma energy and colour can be far off if the moments are false.", "The lowest plasmon is taken as the first energy at which ε₁ rises through zero with an ε₂ under 2, or under 5 if that zero is sharp. The strongest peak of energy loss can lie far higher. Over 8 eV ε₁ often grazes zero, so the plasmon can be many eV wide, and another zero could have counted. Its energy hasn't been tested against measurement.", "The remaining notes are on the crystal's structure and ground state.", "r²SCAN can give a metal moments that are too large, or that the real one lacks, and can choose the wrong order.", "r²SCAN puts the magnetic metals Cr, Fe and Co too low in energy beside many of their compounds, so this crystal's energy above the hull may be too high."], "caution": "The crystal's structure or ground state is in some doubt; see the notes after the results.", "values": {"unscreened_plasma_energy_of_free_electrons_eV": 1.92, "least_unscreened_plasma_energy_over_polarisations_eV": 0.26, "polarisation_of_plasmon_and_onset": "across c", "lowest_plasmon_eV": 12.97, "interband_onset_eV": 0.62, "reflectance_percent": {"450 nm": 16, "550 nm": 35, "633 nm": 25, "650 nm": 23}, "permittivity_at_633_nm": {"ε1": 7.8, "ε2": 3.6}, "dip_in_reflectance": {"wavelength_nm": 670, "reflectance_percent": 22}, "interband_ε2": {"0.5 eV": 0.33, "0.75 eV": 1.3, "1 eV": 4.2, "1.25 eV": 5.6, "1.5 eV": 4.0, "2 eV": 4.5, "3 eV": 1.9, "5 eV": 5.6}, "colour_CIELAB": {"L*": 63, "a*": -12, "b*": 23, "C*": 26}, "sunlight_absorbed_by_an_opaque_piece_percent": 74, "daylight_through_a_10_nm_film_percent": 54, "width_of_hyperbolic_range_eV": 0.28, "absorption_of_a_small_sphere_in_water_um2_per_um3": {"400 to 700 nm": 15, "700 to 1350 nm": 5.6}, "mean_interband_ε2_from_800_to_2500_nm": 3.4}, "structure": {"cell": {"a": 3.752, "c": 14.771}, "sites": [["Cs", "2a", 0, 0, 0], ["Co", "4d", 0, 0.5, 0.25], ["S", "4e", 0, 0, 0.3442]], "relaxed_in": "r²SCAN", "starting_structure": "a calculated one from the Materials Project"}, "ground_state": {"method": "r²SCAN", "program": "dft", "energy_above_hull_meV_per_atom": 46, "magnetic_order": "antiferromagnetic", "kind_of_order_is_decided_in_this_method": false}, "notes_on_the_results": {"notes": ["The free electrons' plasma energy is 1.92 eV (2.3 across c and 0.3 along c). The plasmon is given for light polarised across c, where the crystal conducts best. That polarisation's ε₁ first rises through zero at 0.66 eV, but with an ε₂ of 3.0 that is too damped to count as a plasmon. With such a loss a zero counts only if its width is under a fifth of its energy, and this one's width is 0.14 eV, which depends on the assumed damping. The lowest zero that is sharp, or has little loss, is the plasmon at 12.97 eV. By axis, the lowest plasmons are: none under 8 eV (a zero at 0.66 eV is too damped) across c and 7.03 eV along c.", "Up to 8 eV, the mean ε₂ of the transitions between bands has local peaks of 6.6 at 1.2 eV, 8.9 at 2.2 eV, 6.6 at 5.4 eV and 6.4 at 6.6 eV. For light polarised across c, the ε₂ of the transitions between bands first reaches 1 at 0.62 eV. A clear window, in which it stays under 1 just above the plasmon, is looked for only where the plasmon lies under 5 eV.", "At 633 nm, depending on the polarisation, it reflects 27% across c and 22% along c, a contrast of 6 points by the unrounded values.", "Between 0.5 and 5 eV, a small sphere of it in water absorbs with its most prominent peak at 2.50 eV, where its cross-section for each volume is 27 μm² per μm³ and ε is −0.08 + 4.8i for the polarisation that absorbs most. The sphere's plasmon needs ε₁ near −3.5 and a small ε₂.", "From 0.3 eV, the lowest energy that is looked at, to 0.58 eV the crystal is hyperbolic: ε₁ is negative for one polarisation and positive for another, and in both larger in size than ε₂. The loss matters least at 0.38 eV, where ε is −25 + 9.5i across c and 5.0 + 0.48i along c. Its upper end is set by the negative ε₁, and just beyond it ε is −3.2 + 3.5i across c.", "The remaining notes are on the crystal's structure and ground state.", "The magnetic order is undecided, since the lowest states are too close to rank with confidence.", "The Co ions lie on a symmetry axis and, by a rough count from the net moment, may have their d level partly filled, and no run started from a Jahn–Teller distortion that alternates from ion to ion. So r²SCAN could have missed a gap that needs such a distortion, or an order of the orbitals or charges."]}, "run_times": {"this_property": ["r²SCAN single point with independent-particle optics (10 atoms, 484 k-points, 80 empty bands, spin-polarised): 15 min on 16 vCPUs (AMD EPYC)."]}}